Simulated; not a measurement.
{"film": "amorphous In–Ga–Zn oxide (In:Ga:Zn = 2:1:3)", "defect": "an oxygen vacancy", "method": "Plane-wave PAW DFT in VASP 6.6.1, with the potentials In_d, Ga_d_GW, Zn, O and H, at 450 eV, in a periodic amorphous cell of about 72 metal atoms, made self-consistent at the one k-point (¼, ¼, ¼). Each run begins with a rough one in PBEsol, which in a charged cell gives a BRMIX warning, as it starts from neutral atoms. Every run is a single point at a structure that r²SCAN relaxed in our DFT code, in a cell that a learned potential had quenched. A defect's structure is a minimum from a search about one site. It needn't be the lowest there, nor its charge the stable one. The cell has one defect for about 100 O, and a uniform background cancels any charge. Its O are matched to the perfect film's by the least movement, which also names any vacant site, and a distance from the defect is from the nearest of that site and its H. r²SCAN and LAK are meta-GGAs, and HSE06 is a screened hybrid. A quadrupole coupling, as NMR sees it, is C_Q = eQV_zz/h, where V_zz is the largest principal value in size of the electric field gradient at the nucleus, with the atoms at rest and no spin. η is that tensor's asymmetry, from 0 to 1, and near 1 the sign of C_Q means little. Q is 2.85783 for ²H, −25.58 for ¹⁷O, 772 for ¹¹⁵In, 107 for ⁷¹Ga and 122 for ⁶⁷Zn, in mb (Pyykkö, Mol. Phys. 116, 1328, 2018), the last good to 8%. The cores are frozen, so their polarisation is left out. The atoms described are any H, any hydroxyl's O, the nearest metal to any H on metal and, where electrons are trapped, the nearby metal or pair of metals whose spheres gain most s electrons in r²SCAN. Beside an H, those must also match the metals that hold the electrons in our DFT code. If that leaves no O or no metal, the most changed one is added, which is that within 4 Å whose 1s level the defect moves most, up or down. In, Ga and Zn count as bonded to O within 2.65, 2.35 and 2.5 Å, and to H within 2.45, 2.2 and 2.25, and H to O within 1.3.", "film's_making": "The film is modelled by 7 cubic, periodic and stoichiometric cells of 162 atoms, with no surface and no hydrogen of their own. A learned potential cooled each from a melt, at 10 K/ps from 1,900 to 700 K, at no pressure. 3 more of this film's cells were dropped for beginning to crystallise. r²SCAN relaxed the cells to zero pressure, though a cube keeps a shear stress of about 1 GPa, and aged them: it put a vacancy (neutral, and +2) or a proton at each O, or a hydride beside each metal atom, relaxed, undid that and relaxed again, and kept any form that was over 0.04 eV lower with no O–O or metal–metal bond. A wider search can still find lower ones. A sputtered or ALD film isn't made so, and its structure may differ.", "known_errors": "Against PySCF's r²SCAN with all electrons in 11 small molecules, the gradients at In, Ga and Zn were on average 10 to 12% too small with the usual potentials, and 2 to 4% with semicore ones, which free the next s and p shells. With either they were about 4% too small at O, and 3% too large at H. In four cells of amorphous InGaZnO₄, semicore potentials raised In's by 10%, Ga's by 9% and Zn's by 4%. No value here is corrected for that. In five defects' cells with the usual potentials, a cutoff of 600 eV or four k-points moved an element's in r²SCAN by under 1% on average. No larger cell was tried, and no second code has repeated a film.", "lab_check": "Against seven measured couplings of Zn, Ga and O in crystalline oxides and hydroxides, r²SCAN's median miss was 20%, which misses our bar of 15%, LAK's 20% and HSE06's 18%. r²SCAN's were 20 to 26% too small at three Ga, 43% at the one Zn, and up to 17% too large at three O. With semicore potentials, which we tried afterwards, its median miss was 18%. We found none at In or H, or in a film.", "series": "Quadrupole couplings: oxygen vacancies in amorphous In–Ga–Zn oxide (In:Ga:Zn = 2:1:3)", "cell": {"name": "cell 6, site 119", "atoms_with_no_defect": "In24 Ga12 Zn36 O90", "side_Å": 12.56, "film's_density_g/cm³": 6.06}, "charge": "0", "metals_about_the_vacant_site_in_the_perfect_film": "In3Zn", "atoms_within_4_Å_of_the_defect_or_described_below,_by_their_numbers_in_this_cell,_xyz_in_Å": "the vacant site: 0.00 0.00 0.00; In 10: 0.25 -1.52 -1.12; O 92: 0.23 0.95 2.02; Zn 40: 1.88 0.89 1.03; In 20: -1.10 -0.74 2.02; O 79: 0.89 0.23 -2.36; In 11: -0.19 1.95 -1.61; Zn 66: -2.73 0.15 -0.59; O 122: -2.07 -1.63 -1.06; O 141: 1.54 2.45 -0.31; O 139: -2.55 0.64 1.30; O 80: 0.30 -2.36 1.77; O 140: -2.06 1.23 -2.16; Zn 63: -1.50 2.23 1.85; O 93: 3.16 -0.56 0.79; O 119: -1.28 3.19 0.14; O 136: 2.12 -2.80 -0.58; In 17: 2.39 -2.43 1.60; Zn 50: -2.44 -3.04 0.30; O 152: 0.20 -2.78 -2.86", "about_this_form": ["In r²SCAN this form's highest filled level lies over the conduction edge or within 0.3 eV of it, so in a larger cell the band may take its electrons."], "nuclei": [{"nucleus": "¹⁷O of atom 92", "is": "the most changed O within 4 Å", "neighbours_(and_how_many_O_each_metal_has)": "Zn at 1.92 Å (4 O), Zn at 2.02 Å (4 O), In at 2.16 Å (5 O), Zn at 2.16 Å (4 O)", "from_the_defect_Å": 2.25, "in_the_perfect_film": "Zn at 1.94 Å (4 O), Zn at 1.94 Å (5 O), Zn at 2.10 Å (4 O), In at 2.19 Å (6 O)", "moved_from_there_Å": 0.33, "in_the_perfect_film_in_r²SCAN": {"C_Q_MHz": 1.2, "η": 0.46}, "C_Q_MHz": {"r²SCAN": 1.86, "LAK": 1.69, "HSE06": 1.92}, "η": {"r²SCAN": 0.12, "LAK": 0.11, "HSE06": 0.27}}, {"nucleus": "¹¹⁵In of atom 10", "is": "a metal with a share of the trapped electrons", "neighbours": "O at 2.15, 2.24, 2.32 and 2.34 Å; nearest metal In at 3.35 Å", "from_the_defect_Å": 1.91, "in_the_perfect_film": "O at 2.05, 2.08, 2.21, 2.23 and 2.26 Å; nearest metal Zn at 3.29 Å", "moved_from_there_Å": 0.2, "s_electrons_gained_in_r²SCAN": 0.15, "in_the_perfect_film_in_r²SCAN": {"C_Q_MHz": -370, "η": 0.29}, "C_Q_MHz": {"r²SCAN": -185, "LAK": -199, "HSE06": -200}, "η": {"r²SCAN": 0.26, "LAK": 0.22, "HSE06": 0.23}}], "other_atoms_within_4_Å": {"columns": "the atom (and its neighbours), its distance from the defect in Å, C_Q in MHz in the perfect film in r²SCAN, the same here in r²SCAN, LAK and HSE06, and η here in r²SCAN", "rows": ["Zn 40 (4 O, was 5 O) 2.32 -14.5 -20.5 -20.8 -21.4 0.37", "In 20 (5 O, was 6 O) 2.42 -107 173 171 179 0.62", "O 79 (In2Zn2) 2.54 1.20 2.04 1.87 2.08 0.57", "In 11 (5 O, was 6 O) 2.54 -206 239 236 252 0.63", "Zn 66 (4 O) 2.79 19.8 21.1 21.5 21.5 0.49", "O 122 (InGaZn2) 2.84 2.06 -2.28 -2.17 -2.33 0.76", "O 141 (InGaZn2) 2.91 -2.48 -2.28 -2.18 -2.45 0.55", "O 139 (InZn3) 2.93 2.82 2.62 -2.42 2.73 0.99", "O 80 (In2Ga) 2.96 4.48 4.51 4.22 4.75 0.52", "O 140 (InGaZn2) 3.23 2.78 2.79 2.60 2.94 0.90", "Zn 63 (4 O) 3.27 -21.3 24.6 25.0 24.9 0.92", "O 93 (In2Zn2) 3.31 -1.86 -2.38 -2.26 -2.42 0.24", "O 119 (InZn3) 3.44 2.56 2.62 2.51 2.74 0.64", "O 136 (In3Zn) 3.56 2.61 2.47 2.26 2.65 0.68", "In 17 (6 O) 3.77 -247 -208 -207 -219 0.49", "Zn 50 (4 O) 3.91 -19.3 -16.5 -16.7 -17.0 0.74", "O 152 (In4) 4.00 -2.37 -2.01 -1.91 -2.13 0.59"]}, "run_times": ["r²SCAN ground state, with core levels and field gradients, in VASP, 2 runs (161 to 162 atoms): 612 to 789 s each on 16 vCPUs (AMD EPYC, Intel Xeon).", "LAK ground state, with core levels and field gradients, in VASP (161 atoms): 614 s on 16 vCPUs (Intel Xeon).", "HSE06 ground state, with core levels and field gradients, in VASP (161 atoms): 2,686 s on 16 vCPUs (Intel Xeon)."]}